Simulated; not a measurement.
{"formula": "Cs4Au6Se5", "space_group": "P31m", "property": "relaxed structure and formation energy", "method": {"name": "r²SCAN+rVV10", "program": "our DFT code"}, "notes": ["A learned potential took the relaxation's first steps, and DFT finished it. No distortion of lower symmetry was looked for, except any that an order of spins or orbitals brings, so the crystal may be unstable against one.", "The values with spin–orbit coupling rest on a further run, with no atom moved. All the others leave it out. In our tests on six compounds, our DFT code and VASP differed by 0.01 eV per atom on average in the coupling's effect on the formation energy.", "The hull is built from a list of measured and predicted phases of these elements, in the same method. Most of those were relaxed by a learned potential and then loosely by DFT, which in a few left the potential's cell as it was.", "In our tests the cohesive energies of 22 transition metals missed by 0.4 eV per atom on average, and a compound carries its elements' errors in proportion.", "A label such as Cs1 counts that element's sites, in the structure's order.", "The formation energy is relative to bcc Cs, fcc Au and trigonal Se.", "Our list of phases has no other structure of this formula, so none was compared.", "The gap in r²SCAN+rVV10 is typically 20 to 30% too narrow, by our tests.", "With spin–orbit coupling a gap in r²SCAN+rVV10 is usually too narrow, so it needn't be nearer the real one than the gap without."], "values": {"formation_energy_eV_per_atom": -0.703, "energy_above_hull_meV_per_atom": 3, "cohesive_energy_eV_per_atom": 3.34, "band_gap_eV": 2.39, "gap_is_direct": false, "least_direct_gap_eV": 2.43, "density_g_per_cm3": 6.97, "volume_Å3_per_atom": 33.49, "magnetic_order": "none", "formation_energy_with_spin_orbit_eV_per_atom": -0.684, "band_gap_with_spin_orbit_eV": 2.29, "least_direct_gap_with_spin_orbit_eV": 2.31, "dimensions_of_bonding": 3, "is_polar": true, "nearest_neighbours_Å": {"Au–Se": 2.43, "Cs–Se": 3.54}, "neighbours": {"Cs1": "6 Se (3 at 3.66 and 3 at 3.76 Å) [CsSe₆ trigonal prism]", "Cs2": "5 Se (2 at 3.54, 2 at 3.83 and 1 at 3.86 Å) and 4 Au (2 at 3.69 and 2 at 3.79 Å)", "Au": "2 Se at 2.43 Å (177° apart) and 1 Au at 3.08 Å", "Se1": "3 Au at 2.43 Å and 3 Cs at 3.54 Å [SeAu₃Cs₃ octahedron, angles 79 to 105°]", "Se2": "2 Au at 2.43 Å (79° apart) and 5 Cs at 3.66 to 3.86 Å"}, "lowest_mixture_of_other_formulas": [{"formula": "CsAuSe", "space_group": "Cmcm", "share_of_atoms": 0.6, "formation_energy_eV_per_atom": -0.857, "structure_is_from": "the Materials Project"}, {"formula": "CsAu3Se2", "space_group": "P-3m1", "share_of_atoms": 0.4, "formation_energy_eV_per_atom": -0.477, "structure_is_from": "the Materials Project"}], "energy_above_that_mixture_meV_per_atom": 3}, "structure": {"cell": {"a": 10.563, "c": 5.198}, "sites": [["Cs", "1a", 0, 0, 0], ["Cs", "3c", 0.398, 0, 0.3135], ["Au", "6d", 0.1684, 0.7147, 0.7819], ["Se", "2b", "1/3", "2/3", 1.036], ["Se", "3c", 0.7498, 0, 0.5139]], "relaxed_in": "r²SCAN+rVV10", "before_relaxation": {"source": "a calculated one, made by putting other elements into a structure from the Materials Project or the Crystallography Open Database and relaxing it with the learned potential PET-OMat", "space_group": "P31m", "cell": {"a": 10.865, "c": 5.597}, "sites": [["Cs", "1a", 0, 0, 0], ["Cs", "3c", 0.4117, 0, 0.3045], ["Au", "6d", 0.1692, 0.7162, 0.7641], ["Se", "2b", "1/3", "2/3", 0.9899], ["Se", "3c", 0.7567, 0, 0.5391]]}}, "notes_on_the_results": {"notes": ["No moments survive from a start with parallel spins.", "The band gap is indirect, from M to a point near k = (0.32, 0.32, 0.03). At their nearest, the two edges' k-points lie 0.20 Å⁻¹ apart. The least direct gap lies at a point near k = (0.31, 0.31, 0.02). Here k is in the reciprocal axes of the conventional cell."], "on_the_method": {"known_error": "On compounds with a large volume per atom in our tests, it missed measured formation enthalpies by 0.06 eV per atom and volumes by 1.7% on average. Its competing phases and elements may have used any of our builds. Put on one zero, their energies agreed within 0.13 meV per atom in nine of ten, but about one magnetic run in fifty ended in another state."}}, "run_times": {"relaxation_and_ground_state": ["The learned potential PET-MAD, first guess at the structure, which DFT may not use (15 atoms): 13 s on 4 vCPUs (AMD EPYC).", "Our DFT code, r²SCAN+rVV10 single point, 2 runs (15 atoms): 20 s (16 k-points) and 54 s (24 k-points, spin-polarised) on 4 vCPUs (Intel Xeon).", "Our DFT code, r²SCAN+rVV10 single point (15 atoms, 112 k-points): 11 s on 16 vCPUs (Intel Xeon).", "Our DFT code, r²SCAN+rVV10 relaxation (15 atoms, 24 k-points, 6 steps): 23 s on 16 vCPUs (Intel Xeon).", "Our DFT code, r²SCAN+rVV10 single point with band energies, 3 runs (15 atoms, 24 k-points): from 6 s (bands at 23 k-points) to 32 s (bands at 33 k-points) on 16 vCPUs, summing to 52 s.", "Our DFT code, r²SCAN+rVV10+SOC single point with band energies, 2 runs (15 atoms, 16 k-points): 13 s (with a search for the band edges over many further k-points) and 34 s (bands at 10 k-points) on 16 vCPUs.", "Together these used 41 vCPU-minutes."]}}